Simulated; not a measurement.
{"formula": "CaCuAs2", "space_group": "Cmcm", "property": "plasma frequency and Fermi velocity", "method": {"name": "r²SCAN", "program": "The DFT code and BoltzTraP2 26.3.1", "known_error": "In our tests on 28 metals, its plasma frequencies missed the measured ones by 13% in the median and were mostly too high, most of all in the magnets Fe and FeSn, at 1.7 and 2.6 times the measured."}, "notes": ["BoltzTraP2 interpolated the bands from 600 irreducible k-points. The sums over the Fermi surface are at 300 K, without spin–orbit coupling. The plasma frequency is Drude's, unscreened. All electrons are taken to have one mean free path λ, which isn't calculated. Correlations that make electrons heavier are left out."], "values": {"plasma_frequency_eV": 5.85, "rms_fermi_velocity_1e5_m_per_s": 9.85, "resistivity_times_mean_free_path_1e-16_ohm_m2": 15.0, "lowest_plasma_frequency_eV": 1.61, "highest_plasma_frequency_eV": 8.3, "resistivity_times_mean_free_path_along_best_axis_1e-16_ohm_m2": 8.01, "resistivity_times_mean_free_path_along_worst_axis_1e-16_ohm_m2": 127}, "structure": {"cell": {"a": 4.21, "b": 16.282, "c": 4.625}, "sites": [["Ca", "4c", 0, 0.1048, 0.25], ["Cu", "4c", 0, 0.3212, 0.25], ["As", "4c", 0, 0.467, 0.25], ["As", "4c", 0, 0.7451, 0.25]], "relaxed_in": "r²SCAN", "starting_structure": "a calculated one from the Alexandria database"}, "ground_state": {"method": "r²SCAN", "program": "dft", "energy_above_hull_meV_per_atom": 72, "magnetic_order": "none"}, "notes_on_the_results": {"notes": ["The plasma frequency is 8.30 eV along c, 5.60 along a and 1.61 along b, with a root mean square of 5.85. On their own k-mesh, these sums have 0.27 states per eV and atom at the Fermi level.", "The resistivity times λ is 8.01 × 10⁻¹⁶ Ω m² along c, 14.7 along a and 127 along b, with a harmonic mean of 15.0.", "The remaining notes are on the crystal's structure and ground state.", "Another structure of this formula, one from Alexandria in space group Pnma, lies 43 meV per atom below the crystal."]}, "run_times": {"this_property": ["r²SCAN single point with band energies (8 atoms, 280 k-points, bands at 96 k-points): 35 s on 4 vCPUs (Intel Xeon).", "r²SCAN single point with band energies, 4 runs (8 atoms, 280 k-points): from 5 s (bands at 239 k-points) to 26 s (bands at 320 k-points) on 16 vCPUs, summing to 54 s.", "BoltzTraP2, band interpolation and Boltzmann transport, 3 runs (8 atoms, 5 bands): from 5 s (96 irreducible k-points) to 7 s (600 irreducible k-points) on 4 vCPUs (AMD EPYC), summing to 17 s.", "Together these used 18 vCPU-minutes."]}}